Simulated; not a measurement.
{"formula": "Sr4CmTi5O15", "space_group": "C2/m", "property": "electric field gradients and quadrupole couplings", "method": {"name": "r²SCAN+U (U = 1.4 eV on Ti)", "program": "dft", "known_error": "In our tests on 74 crystals, none a known magnet or with a U, 83 quadrupole couplings lay typically 10% from the measured ones, but small ones can be far off, and in four salts with nearly degenerate d orbitals Fe's Mössbauer splittings were mostly 1.6 to 3 times too large."}, "notes": ["The gradients are for atoms at rest. Vzz is the tensor's principal value of largest size. A coupling is the size of eQVzz/h, for the isotope's tabulated quadrupole moment Q (Stone, IAEA, INDC(NDS)-0833, 2021). A site's number counts its element's sites in the structure's order.", "Spin–orbit coupling is left out, which can move the gradients at and beside Cm. In our tests it moved some heavy elements' by next to nothing, and Bi's in Bi₂Se₃ by over half.", "The gradients are those of the magnetic state, whose order, uneven filling of the orbitals or slight distortion can give a site a gradient or an asymmetry that the structure's symmetry forbids. Where it makes a site's atoms differ, the largest is given. An NQR line leaves out the hyperfine field of that order, which would split it.", "The remaining notes are on the crystal's structure and ground state.", "Nearly all the compounds of Cm from which the hull is built are copies of like elements' compounds, so a missing competing phase is likelier than usual.", "r²SCAN+U can choose the wrong magnetic order, or give one to a crystal that really has none."], "caution": "Some of these results are doubtful; see the notes after them.", "values": {"sites": {"Sr1": {"Vzz_1e21_V_per_m2": 0.89, "asymmetry": 0.92, "isotope": "87Sr", "quadrupole_coupling_size_MHz": 6.59, "highest_NQR_line_MHz": 1.02}, "Sr2": {"Vzz_1e21_V_per_m2": 0.77, "asymmetry": 0.12, "isotope": "87Sr", "quadrupole_coupling_size_MHz": 5.72, "highest_NQR_line_MHz": 0.951}, "Cm": {"Vzz_1e21_V_per_m2": null}, "Ti1": {"Vzz_1e21_V_per_m2": -1.34, "asymmetry": 0.49, "Vzz_axis": "at 34° to its shortest bond (to O)", "isotope": "49Ti", "quadrupole_coupling_size_MHz": 8.01, "highest_NQR_line_MHz": 1.67}, "Ti2": {"Vzz_1e21_V_per_m2": -0.61, "asymmetry": 0.42, "Vzz_axis": "at 50° to its shortest bond (to O)", "isotope": "49Ti", "quadrupole_coupling_size_MHz": 3.67, "highest_NQR_line_MHz": 0.772}, "Ti3": {"Vzz_1e21_V_per_m2": 0.75, "asymmetry": 0.38, "Vzz_axis": "at 46° to its shortest bond (to O)", "isotope": "49Ti", "quadrupole_coupling_size_MHz": 4.48, "highest_NQR_line_MHz": 0.946}, "O1": {"Vzz_1e21_V_per_m2": -1.97, "asymmetry": 0.29, "isotope": "17O", "quadrupole_coupling_size_MHz": 1.22, "highest_NQR_line_MHz": 0.359}, "O2": {"Vzz_1e21_V_per_m2": 1.21, "asymmetry": 0.24, "isotope": "17O", "quadrupole_coupling_size_MHz": 0.748, "highest_NQR_line_MHz": 0.222}, "O3": {"Vzz_1e21_V_per_m2": -1.25, "asymmetry": 0.44, "isotope": "17O", "quadrupole_coupling_size_MHz": 0.774, "highest_NQR_line_MHz": 0.224}, "O4": {"Vzz_1e21_V_per_m2": 1.07, "asymmetry": 0.06, "isotope": "17O", "quadrupole_coupling_size_MHz": 0.66, "highest_NQR_line_MHz": 0.198}, "O5": {"Vzz_1e21_V_per_m2": -1.31, "asymmetry": 0.3, "isotope": "17O", "quadrupole_coupling_size_MHz": 0.808, "highest_NQR_line_MHz": 0.238}, "O6": {"Vzz_1e21_V_per_m2": -1.4, "asymmetry": 0.28, "isotope": "17O", "quadrupole_coupling_size_MHz": 0.866, "highest_NQR_line_MHz": 0.256}}}, "structure": {"cell": {"a": 16.578, "b": 5.532, "c": 6.77, "beta": 105.74}, "sites": [["Sr", "4i", 0.1997, 0, 0.8002], ["Sr", "4i", 0.3995, 0, 0.6002], ["Cm", "2a", 0, 0, 0], ["Ti", "2c", 0, 0, 0.5], ["Ti", "4i", 0.2001, 0, 0.3017], ["Ti", "4i", 0.3999, 0, 0.0991], ["O", "2b", 0, 0.5, 0], ["O", "4f", 0.25, 0.25, 0.5], ["O", "4i", 0.0991, 0, 0.3988], ["O", "4i", 0.2988, 0, 0.1939], ["O", "8j", 0.0483, 0.2463, 0.706], ["O", "8j", 0.1451, 0.2453, 0.1]], "relaxed_in": "r²SCAN+U (U = 1.4 eV on Ti)", "starting_structure": "a guess, made by putting other elements into another crystal's structure, with its cell estimated from like compounds, by learned potentials and a fit to DFT's volumes"}, "ground_state": {"method": "r²SCAN+U", "program": "dft", "energy_above_hull_meV_per_atom": 14, "magnetic_order": "ferromagnetic"}, "notes_on_the_results": {"notes": ["In 10²¹ V/m², Vzz comes out as −6.72 (asymmetry 0.31) at Cm. That isn't given as a value, since the f shell may be partly filled, and this calculation can't be relied on for which of its orbitals are filled.", "At Ti2, a coarser mesh of k-points changes the gradient by 7%.", "At Ti3, a coarser mesh of k-points changes the gradient by 7%.", "At Sr1, Sr2, O1, O2, O3, O4, O5 and O6, a coarser mesh of k-points may change the gradient by up to a quarter, or by 0.04 × 10²¹ V/m² where it is small.", "Where the asymmetry is near 1, Vzz's sign and axis say little.", "The remaining notes are on the crystal's structure and ground state.", "The electrons with a U may settle in several states, and this is the lowest that a search found in this cell.", "The ground state's Fermi level lies about 0.4 eV above a gap of about 2.4 eV, with 1 electron between them for every 25 atoms. A functional without exact exchange, or a high symmetry, can spread out a carrier that the real crystal traps.", "The crystal comes out as a metal with its U, which suits insulators: a U favours moments, and an order of charges or orbitals that would open a gap can be missed."]}, "run_times": {"this_property": ["r²SCAN+U single point with electric field gradients, 2 runs (25 atoms, spin-polarised): 99 s (200 k-points) and 2.2 min (384 k-points) on 16 vCPUs."]}}